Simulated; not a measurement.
{"fragment": "Al(C2H5)3", "formula": "AlC6H15", "covered_by": "CH3CH(CH3)O*, 4 in the cell, or 2.9 a nm²", "face": "γ-TiAl(110)", "about": "Part of a network of reactions for the thermal atomic layer deposition of TiAl on itself. The slab was cut from the crystal at rev-vdW-DF2's lattice (a = 2.808, c = 4.064 Å), and is 8.4 Å thick, with its lowest 57% of atoms held and Al outermost. Its indices are those of the usual four-atom cell, whose a is √2 times that one. In rev-vdW-DF2 it had the lowest surface energy, by only 1 to 3%, of 8 endings of 5 low-index faces that aren't polar, each in its smallest cell, at chemical potentials midway between those of the film's equilibria with its two neighbouring solids. In rev-vdW-DF2's tests of this slab with Cl, CO and an adatom, a finer k-mesh than the energies' moved an energy of adsorption by up to 0.02 eV (1.3%), a wider cell (where the site was the same) by 0.02 eV (1.4%), and more held layers by 0.09 eV (6.0%), where the percentages are of those energies' mean size. The film is taken to be this form of the crystal, though it may grow in another, or be amorphous. The clean slab has no moment in rev-vdW-DF2, but r²SCAN+rVV10 has a magnetic state that is 5 meV an atom lower, which isn't used.", "method": "Plane-wave PAW DFT in our DFT code. rev-vdW-DF2 made the structures and vibrations, from starts that learned potentials proposed, and r²SCAN+rVV10, optB88-vdW and RPBE are single points on those structures. optB88-vdW is close kin to rev-vdW-DF2, so their agreement shows little. RPBE has no dispersion, so it binds large fragments too weakly, to the slab and to each other. A star marks what is adsorbed. Energies are electronic, with no zero-point energy unless they say so. PET-MAD ran with D3 dispersion. The slab is Al48Ti36, with its lowest 48 atoms held, in a cell of 1.37 nm² by 30 Å, with a dipole correction. Its k-mesh is 2×2 shifted for structures and 3×3 for energies, which are extrapolated from a Gaussian smearing of 0.2 eV. Each energy had a search for lower electronic states. rev-vdW-DF2's also tested for a magnet, and the other methods have spin only where it found one. In a bond or a structure the slab's atoms are marked (s) and the layer's (l), and z is from the slab's highest atom under the layer alone. Atoms count as bonded within 1.22 times the sum of their covalent radii plus 0.1 Å, and hollows of different stacking aren't told apart. Wavenumbers are with the slab held still, so by the reduced mass the stretch of a bond to one of its atoms is too low, by up to about half where that atom is much the lighter. The layer is held still too, so the stretch of a heavy atom's bond to one of its light atoms can be several times too low. The layer's copies are spectators, and whatever the equation names is added to them. Every structure has that same count, which stay whole on the slab but are arranged anew, and its energy is taken against the layer alone, as its own search arranged it, which needn't be the lowest way. What is added can squeeze the spectators into the rest of a small cell, which can cost more than on a wide face at this coverage. Only a metal atom that is added, bare or in a complex, may bond to spectators, and not if one of its ligands is their like. Any other bond to one counts as another species, and so as another step. Whether such a layer would form, or last at a process's temperature, isn't tested here.", "the_layer_alone_in_rev-vdW-DF2": {"copies_by_their_bonds": {"O to 2 Al": 4}}, "known_errors": ["Against 9 binding energies of H, O and small molecules on Ru, Rh and Ir, derived from measurements, the mean absolute error was 0.33 eV (29% of the mean size) in rev-vdW-DF2, 0.49 (43%) in r²SCAN+rVV10, 0.33 (29%) in optB88-vdW and 0.29 (25%) in RPBE. In rev-vdW-DF2, all of them were too strong. RPBE's error is mostly that of NH₃ and two alkanes, which it binds too weakly or not at all. In rev-vdW-DF2, 7 differences between them of over 0.2 eV (0.61 on average) were 25% off, and 100% had the right sign. So rev-vdW-DF2 missed our pass mark (0.2 eV and 25%, with differences under 50% off and 85% right in sign). Trends between faces are barely tested. No measured case had a halogen, a precursor or a large ligand, or was on Mo or a compound.", "In all 26 whole reactions that were checked against tabulated enthalpies (of metal halides, carbonyls and RuO₄), all four methods put the way from the gaseous precursor to the film too far uphill, by a mean 1.6 to 1.9 eV a molecule (47% to 57% of the mean size). Their spread doesn't show this error, and how it's shared among the steps is unknown.", "That check is of clean faces. Among spectators only two values were checked, water's binding among O on Ru and CO's barrier to burning among O on Rh (with 0.44 of a layer, against the measured 0.5), and the mean absolute error was 0.18 eV (20% of the mean size) in rev-vdW-DF2, 0.33 (37%) in r²SCAN+rVV10, 0.18 (21%) in optB88-vdW and 0.27 (30%) in RPBE. These are too few for a pass.", "A lower arrangement may exist. A fragment that is no step's reactant has seldom had such a start.", "Of 161 random states and tops on covered faces, a search twice as long from another seed found one lower by over 0.1 eV for 29 (18%), by 1.12 eV at most, and only a higher one for 25. It found one for 1 of the 2 that had none.", "In 14 random cases with no spin in the narrower cells, VASP's r²SCAN+rVV10 gave the saddles' heights over their two ends within 0.008 eV of this program's on average (1.0% of their mean size), and 0.04 eV at worst."], "search": "The learned potential PET-MAD relaxed 56 starts, and then 72 changes to the lowest. The starts brought the free molecule down onto the layer or into a hole in it, or took its poses from the clean face, so a lower form may lie behind a barrier. Some were set aside, as it broke up (15 starts). Another learned potential relaxed the lowest again. DFT relaxed 6 of the proposed structures.", "reaction": "Al(C2H5)3(g) → Al(C2H5)3*", "its_energy_eV": {"covered": {"rev-vdW-DF2": -1.02, "r²SCAN+rVV10": -1.15, "optB88-vdW": -1.26, "RPBE": 1.11, "range": "2.37 eV, 209% of their mean size (0.24 eV without RPBE)", "signs": "differ, but only by RPBE's"}, "clean": {"rev-vdW-DF2": -1.15, "r²SCAN+rVV10": -1.34, "optB88-vdW": -1.14, "RPBE": 0.12}}, "rise_from_the_clean_face_eV": {"rev-vdW-DF2": 0.13, "r²SCAN+rVV10": 0.19, "optB88-vdW": -0.13, "RPBE": 0.99, "range": "1.12 eV, 311% of their mean size (0.32 eV without RPBE)", "signs": "differ"}, "entrance": "PET-MAD pressed the molecule through the layer onto the slab and lifted it off in several ways, and DFT relaxed only the highest point of the lowest one or two, with the height of its centre held and springs that keep its bonds from stretching far, which can raise it. A point whose layer then moved by over 0.8 Å is passed over, so the easiest way in may be lower. It lay 5.4 Å from the slab, and at -0.02 eV against the free molecule in rev-vdW-DF2. So no clear barrier over the gas was seen, but the potential may hide one further in. The layer moved by up to 0.7 Å in that relaxation, so a point further in may lie higher.", "in_rev-vdW-DF2": {"bonded": "Al to 1 Al", "bonded_on_the_clean_face": "Al to 2 Al and 1 Ti; C to 1 Al (×2)", "bonds_to_the_slab_Å": {"Al1–Al(s)": [3.06]}, "own_bonds_Å": {"Al1–C2": 2.02, "C2–C5": 1.54, "Al1–C9": 2.05, "C9–C12": 1.54, "Al1–C16": 2.01, "C16–C19": 1.54}, "bader_charge_e": -0.34, "bader_charges_e": {"Al1": 2.01, "C2": -0.61, "C5": 0.02, "C9": -0.64, "C12": 0.03, "C16": -0.62, "C19": 0.03}, "work_function_eV": {"the_layer_alone": 3.07, "with_it": 3.46}, "wavenumbers_cm-1": "40 54 61 73 92 109 117 125 139 158 165 183 191 203 249 284 286 329 468 533 547 556 620 633 879 898 904 920 927 935 956 964 966 1149 1155 1172 1204 1216 1228 1346 1348 1355 1363 1369 1386 1437 1442 1446 1453 1458 1458 2782 2839 2850 2883 2893 2899 2910 2939 2953 2961 2963 2975 2988 2998 3005", "to_the_nearest_spectators_Å": ["H3–H(l) 2.19", "H18–H(l) 2.29", "H4–H(l) 2.44"], "structure_Å": "Al1 0.00 0.00 2.26; C2 -1.38 -1.35 2.86; H3 -1.09 -2.37 2.57; H4 -2.33 -1.16 2.30; C5 -1.72 -1.28 4.36; H6 -2.47 -2.04 4.66; H7 -0.84 -1.43 4.99; H8 -2.15 -0.30 4.62; C9 1.92 -0.40 2.87; H10 2.49 0.53 2.70; H11 2.48 -1.16 2.29; C12 2.01 -0.80 4.36; H13 3.06 -0.94 4.68; H14 1.57 -0.04 5.02; H15 1.49 -1.74 4.56; C16 -0.64 1.79 2.92; H17 -1.74 1.79 2.77; H18 -0.28 2.64 2.30; C19 -0.32 2.04 4.40; H20 0.76 2.15 4.57; H21 -0.80 2.96 4.80; H22 -0.66 1.22 5.05; Al(s) 1.69 -1.12 -0.03; H(l) 0.92 -3.22 2.68; H(l) 1.52 3.88 2.94; H(l) -4.29 0.24 1.93"}, "notes": ["Al(C2H5)3* is bound differently on the clean face (Al to 2 Al and 1 Ti; C to 1 Al (×2)), so the two faces' values are of unlike states."], "doubts": ["Some of these results are doubtful; see the notes after them."], "notes_on_the_results": {"doubts": ["On PET-MAD 15 of 56 starts of Al(C2H5)3* broke up, so it may split where it reaches the slab, as most of those starts put it in a ready hole in the layer. Its state is only the lowest that stayed whole.", "In rev-vdW-DF2 2 of 5 starts of Al(C2H5)3* on the clean face didn't stay as they were. The lowest of those became Al(C2H5)* + 2 C2H5*, 0.29 eV below the given state, which may be short-lived.", "On PET-MAD 59 of 112 starts of Al(C2H5)3* on the clean face broke up, so it may split as it lands. Its state is only the lowest that stayed whole."]}, "run_times": ["a search for a fragment's layers with the learned potential PET-MAD (216 atoms): 9,014 s on 16 vCPUs (AMD EPYC).", "anneals by molecular dynamics, and relaxations with a learned potential, and not DFT (128 atoms): 111 s on one shared H100.", "relaxations with a learned potential, and not DFT, 2 runs (128 to 150 atoms): 2 s each on one shared H100.", "rev-vdW-DF2 relaxation of a slab in our DFT code, 10 runs (128 to 150 atoms): 171 to 508 s each on 16 vCPUs (AMD EPYC, Intel Xeon).", "rev-vdW-DF2 single point on a slab in our DFT code, with a search for lower electronic states, 7 runs (128 to 150 atoms): 32 to 1,175 s each on 16 vCPUs (AMD EPYC, Intel Xeon).", "a search for a fragment's poses with the learned potential PET-MAD (106 atoms): 2,260 s on 16 vCPUs (AMD EPYC).", "a search for a fragment's poses among spectators with the learned potential PET-MAD (150 atoms): 2,101 s on 16 vCPUs (AMD EPYC).", "r²SCAN+rVV10 single point on a slab in our DFT code, with a search for lower electronic states, 4 runs (128 to 150 atoms): 189 to 354 s each on 16 vCPUs (AMD EPYC, Intel Xeon).", "optB88-vdW single point on a slab in our DFT code, with a search for lower electronic states, 4 runs (128 to 150 atoms): 81 to 119 s each on 16 vCPUs (AMD EPYC, Intel Xeon).", "RPBE single point on a slab in our DFT code, with a search for lower electronic states, 4 runs (128 to 150 atoms): 48 to 97 s each on 16 vCPUs (AMD EPYC, Intel Xeon).", "rev-vdW-DF2 force constants of an adsorbate by finite differences in our DFT code, 4 runs (150 atoms): 649 to 2,241 s each on 16 vCPUs (AMD EPYC, Intel Xeon).", "rev-vdW-DF2 relaxation with a molecule's height held in our DFT code, with the learned potential PET-MAD choosing the steps, 2 runs (150 atoms): 205 to 282 s each on 16 vCPUs (AMD EPYC, Intel Xeon)."]}